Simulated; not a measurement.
{"formula": "Hf2RhAl3", "space_group": "R-3m", "property": "orbital make-up of the electronic states", "method": {"name": "r²SCAN, with Löwdin's projections of the states", "program": "our DFT code", "known_error": "In our tests on 61 crystals, our DFT code and VASP agreed within 0.05 eV on a centre and 1 point on a share nine times in ten, but another choice of orbitals often changes a share by 10 to 60% of itself, and typically moves a centre by 0.1 eV, or by 0.3 for an early metal's d and 0.7 for a metal's p."}, "notes": ["Our DFT code projects the states on free atoms' orbitals, made orthogonal by Löwdin's method, and our own script averages over energy, so counts and shares are approximate.", "A shell's centre is the mean energy of the middle 80% of its filled states, over all its element's atoms, and its marks are the means around their 10% and 90% points. Its count includes its share of the bonds, so a formally empty shell has one too.", "Energies are from the Fermi level, and states are counted down to −12 eV, or −17 for Hf 5d and Al 3p. A shell may have gaps between its marks, so its centre is a mean and needn't be a level. Weight in a distant band can pull a mark far out, and the centre too.", "Densities of states are of both spins, and are converged to about 5%, except beside narrow peaks and in dips. Those at the Fermi level are averaged over about 0.1 eV, so beside a steep edge they take in its tail.", "The rest of the states lies in shells that aren't named, such as most elements' outer s, or in no orbital, as between the atoms. Most metals' empty p shells aren't projected on, so their neighbours' counts and shares take in part of that weight.", "These states are calculated without spin–orbit coupling, which would split Hf 5d."], "values": {"filled_shells": {"Hf 5d": {"electrons_per_atom": 3.0, "centre_eV": -1.92, "lower_mark_eV": -5.3, "upper_mark_eV": -0.2}, "Rh 4d": {"electrons_per_atom": 8.4, "centre_eV": -3.03, "lower_mark_eV": -4.6, "upper_mark_eV": -1.2}, "Al 3p": {"electrons_per_atom": 2.3, "centre_eV": -3.49, "lower_mark_eV": -7.3, "upper_mark_eV": -0.8}}, "states_at_the_fermi_level_per_eV_per_atom": 0.63, "mean_states_per_eV_per_atom_in_ranges_from_the_fermi_level": {"−1.5 to 0 eV": 0.67, "−0.3 to 0 eV": 0.85, "0 to 0.3 eV": 0.57, "0 to 1.5 eV": 0.48}, "shares_at_the_fermi_level_percent": {"Hf 5d": 60, "Al 3p": 16, "Rh 4d": 14, "the rest": 10}, "states_at_the_fermi_level_per_eV_per_atom_of_its_element": {"Hf 5d": 1.14, "Rh 4d": 0.51, "Al 3p": 0.2}}, "structure": {"cell": {"a": 5.251, "c": 12.546}, "sites": [["Hf", "6c", 0, 0, 0.3724], ["Rh", "3a", 0, 0, 0], ["Al", "9d", 0.5, 0, 0.5]], "relaxed_in": "r²SCAN", "starting_structure": "a calculated one, made by putting other elements into a structure from the Materials Project or the Crystallography Open Database and relaxing it with the learned potential PET-OMat"}, "ground_state": {"method": "r²SCAN", "program": "our DFT code", "energy_above_hull_meV_per_atom": 0, "magnetic_order": "none"}, "notes_on_the_results": {"notes": ["Within 1.5 eV of the Fermi level the density of states, per eV and atom and averaged over about 0.1 eV, is highest (0.93) at −0.20 eV. It stays above half of that from −2.18 to +0.78 eV, which reaches beyond those 1.5 eV. Within 1.5 eV of the Fermi level it is lowest (0.22) at +1.40 eV."]}, "run_times": {"this_property": ["Our DFT code, r²SCAN single point with density of states (6 atoms, 8×8×8 k-mesh, 15×15×15 k-mesh for the density of states): 10 s on 16 vCPUs (AMD EPYC)."]}}